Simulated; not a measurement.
{"formula": "MnSn3(PO4)4", "space_group": "Pm", "property": "Bader charges", "method": {"name": "r²SCAN+U (U = 1.7 eV on Mn), with Bader's analysis of the density", "program": "our DFT code", "known_error": "In our tests on over 100 crystals, our DFT code's and VASP's mean charges of an element differed by 0.01 e in the median, and by about 0.3 e at most, in perchlorates, where our DFT code's match a calculation with all the electrons."}, "notes": ["Sites are numbered by element in the order of the structure's list, and are given only where an element's atoms differ by 0.05 e or more.", "A Bader charge is not an oxidation state: in a salt it's usually smaller, and in an alloy it also counts how the atoms share the space.", "Our own script averages the atoms' charges, and gives any maximum of the density on a bond between two like atoms of a non-metal or metalloid to those atoms.", "The values leave out spin–orbit coupling.", "The remaining notes are on the crystal's structure and ground state.", "In our tests on oxides of divalent Mn or Ni, the gap in r²SCAN with a U was mostly too narrow, by up to 1.8 eV.", "r²SCAN+U can choose the wrong magnetic order, or give one to a crystal that really has none."], "values": {"mean_charges_e": {"Mn": 1.63, "Sn": 2.33, "P": 3.86, "O": -1.5}, "charges_of_unlike_sites_e": {"Sn1": 2.7, "Sn2": 2.68, "Sn3": 1.61, "O1": -1.52, "O2": -1.55, "O3": -1.47, "O4": -1.54, "O5": -1.53, "O6": -1.47, "O7": -1.54, "O8": -1.49, "O9": -1.51, "O10": -1.49, "O11": -1.48, "O12": -1.49}, "mean_basin_volumes_Å3": {"Mn": 10.9, "Sn": 13.1, "P": 2.8, "O": 15.7}}, "structure": {"cell": {"a": 5.027, "b": 6.075, "c": 10.253, "beta": 89.97}, "sites": [["Mn", "1a", 0.0213, 0, -0.0004], ["Sn", "1a", 0.3587, 0, 0.4864], ["Sn", "1b", 0.5253, 0.5, 0.0615], ["Sn", "1b", 0.8657, 0.5, 0.5604], ["P", "1a", 0.5523, 0, 0.1876], ["P", "1a", 0.7713, 0, 0.6761], ["P", "1b", 0.0967, 0.5, 0.8861], ["P", "1b", 0.3445, 0.5, 0.3522], ["O", "1a", 0.0462, 0, 0.6095], ["O", "1a", 0.2576, 0, 0.1679], ["O", "1a", 0.6222, 0, 0.3351], ["O", "1a", 0.7992, 0, 0.8209], ["O", "1b", 0.1446, 0.5, 0.7433], ["O", "1b", 0.2606, 0.5, 0.208], ["O", "1b", 0.6413, 0.5, 0.3644], ["O", "1b", 0.7955, 0.5, 0.9175], ["O", "2c", 0.24, 0.3037, 0.9573], ["O", "2c", 0.2113, 0.2967, 0.42], ["O", "2c", 0.5975, 0.192, 0.616], ["O", "2c", 0.6952, 0.2004, 0.1195]], "relaxed_in": "r²SCAN+U (U = 1.7 eV on Mn)", "starting_structure": "a calculated one from the Alexandria database"}, "ground_state": {"method": "r²SCAN+U", "program": "our DFT code", "energy_above_hull_meV_per_atom": 100, "magnetic_order": "antiferromagnetic"}, "run_times": {"this_property": ["Our DFT code, r²SCAN+U single point with Bader charges (48 atoms, 60 k-points, spin-polarised): 81 s on 16 vCPUs (AMD EPYC)."]}}